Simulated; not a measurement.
{"formula": "C10H12MnN2O6", "space_group": "C2/c", "property": "surface energy and band edges", "of": {"face": "(1 0 0)", "termination": "half a plane of H, with H at 0.37 Å beneath it as cut"}, "method": {"name": "r²SCAN+rVV10 on a slab, with HSE06 for the band edges that are marked so", "program": "dft", "known_error": "Magnets with a gap are untested, and on ten faces of other crystals ionisation energies were on average 0.8 eV too low in r²SCAN and 0.4 eV off in HSE06, and up to 1.7 and 1.1 too low."}, "notes": ["The slab was started in the crystal's magnetic order, and no other was tried at the face.", "Layers, chains or molecules can stay where the learned potential left them, with forces under the limit, so the outer atoms' moves are unsure.", "The moments are sizes, for each element's outermost atoms, however deep those lie. Each is within a sphere whose radius is about 0.4 of its atom's shortest bond, so a change in that bond at the face changes the value by that alone.", "The cut leaves half of one plane on each side, and a face that ends in a whole plane can have very different values.", "The cut breaks no bond between nearest neighbours.", "The slab's atoms weren't shaken in DFT, so any distortion that orders the orbitals at the face may have been missed. In our tests with a U on six faces whose ions have a choice of orbitals, shaking lowered two surface energies, by 12 and 23%.", "The slab is bare and stoichiometric. A learned potential (PET-OMat) chose its cut and starting positions, from which r²SCAN+rVV10 relaxed it, with its middle held. A reconstruction may have been missed.", "The remaining notes are on the crystal's structure and ground state.", "Without a U, the gap in r²SCAN+rVV10 of a compound with moments on an open d shell can be several times too narrow.", "r²SCAN+rVV10 can choose the wrong magnetic order, or give one to a crystal that really has none."], "structure": {"cell": {"a": 12.661, "b": 9.794, "c": 8.248, "beta": 91.51}, "sites": [["N", "8f", 0.1247, 0.1904, 0.385], ["H", "8f", 0.0753, 0.387, 0.1339], ["H", "8f", 0.0891, 0.51, 0.386], ["H", "8f", 0.112, 0.0964, 0.4342], ["H", "8f", 0.213, 0.4131, 0.133], ["H", "8f", 0.2216, 0.4592, 0.4174], ["H", "8f", 0.2509, 0.1912, 0.2244], ["Mn", "4e", 0, 0.8488, 0.25], ["C", "8f", 0.116, 0.1243, 0.0938], ["C", "8f", 0.1139, 0.3034, 0.4739], ["C", "8f", 0.1439, 0.4251, 0.373], ["C", "8f", 0.1493, 0.3688, 0.201], ["C", "8f", 0.166, 0.215, 0.2243], ["O", "8f", 0.0856, 0.3071, 0.6175], ["O", "8f", 0.0906, 0.0043, 0.1334], ["O", "8f", 0.1108, 0.1712, 0.9523]], "relaxed_in": "r²SCAN+rVV10", "starting_structure": "a measured one from the Crystallography Open Database", "slab": {"atoms": 186, "thickness_A": 19.0, "surface_cell": {"a": 8.25, "b": 9.79, "gamma": 90.0}}}, "values": {"surface_energy_J_per_m2": 0.17, "ionisation_energy_eV": 4.15, "electron_affinity_eV": 0.98, "ionisation_energy_hse06_eV": 5.39, "electron_affinity_hse06_eV": 0.39, "gap_at_face_eV": 3.17, "tensile_surface_stress_averaged_over_directions_N_per_m": 0.1, "outer_atoms_move_out_from_slab_middle_A": {"H": -0.01}, "moment_within_spheres_of_topmost_atoms_μB": {"Mn": 4.22}, "their_moment_within_spheres_in_the_crystal_μB": {"Mn": 4.23}}, "ground_state": {"method": "r²SCAN+rVV10", "program": "dft", "energy_above_hull_meV_per_atom": 132, "magnetic_order": "antiferromagnetic"}, "notes_on_the_results": {"notes": ["The remaining notes are on the crystal's structure and ground state.", "Its volume ends 6% smaller than in the measured structure from which it began. The calculation leaves out thermal and zero-point expansion."]}, "run_times": {"this_property": ["The learned potential PET-OMat, first guess at the structure, which DFT may not use (62 atoms): 25 s on 4 vCPUs (AMD EPYC).", "The learned potential PET-OMat, screening and relaxations of candidate slabs, 6 runs: from 13 s (at most 96 atoms) to 17 min (at most 200 atoms, 10 faces) on 16 vCPUs (AMD EPYC), summing to 42 min.", "r²SCAN+rVV10 relaxation in a fixed cell, 6 runs (4 k-points, spin-polarised, cell with vacuum): from 60 s (124 atoms, 9 steps) to 3.9 min (186 atoms, 8 steps) on 16 vCPUs, summing to 13 min.", "r²SCAN+rVV10 single point, 12 runs (spin-polarised): from 27 s (124 atoms, 4 k-points, cell with vacuum) to 2.3 min (310 atoms, 6 k-points, cell with vacuum) on 16 vCPUs, summing to 13 min.", "r²SCAN+rVV10 single point with band energies, 5 runs (spin-polarised): from 13 s (62 atoms, 18 k-points, bands at 1 k-point) to 5.5 min (186 atoms, 9 k-points, bands at 20 k-points, cell with vacuum) on 16 vCPUs, summing to 14 min.", "HSE06 single point, 4 runs (spin-polarised): from 63 s (62 atoms, 12 k-points) to 5.4 min (186 atoms, 2 k-points, cell with vacuum) on 16 vCPUs, summing to 11 min.", "Together these used 25 vCPU-hours.", "These runs were for 3 cuts of its faces together."]}}